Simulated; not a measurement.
{"formula": "Hf2Nb4C3As3", "space_group": "C2/c", "property": "electric field gradients and quadrupole couplings", "method": {"name": "r²SCAN", "program": "dft", "known_error": "In our tests on 74 crystals, 83 quadrupole couplings of various elements lay typically 10% from the measured ones, and within 25% four times in five, though small ones can be far off."}, "notes": ["The gradients are for atoms at rest. Vzz is the tensor's principal value of largest size. A coupling is the size of eQVzz/h, for the isotope's tabulated quadrupole moment Q (Stone, IAEA, INDC(NDS)-0833, 2021). A site's number counts its element's sites in the structure's order.", "Spin–orbit coupling is left out, which can move the gradients at and beside Hf. In our tests it moved some heavy elements' by next to nothing, and Bi's in Bi₂Se₃ by over half."], "caution": "Some of these results are doubtful; see the notes after them.", "values": {"sites": {"Hf": {"Vzz_1e21_V_per_m2": -4.67, "asymmetry": 0.15, "isotope": "177Hf", "quadrupole_coupling_size_MHz": 381, "highest_NQR_line_MHz": 81.4}, "Nb1": {"Vzz_1e21_V_per_m2": 1.32, "asymmetry": 0.89, "isotope": "93Nb", "quadrupole_coupling_size_MHz": 10.2, "highest_NQR_line_MHz": 1.58}, "Nb2": {"Vzz_1e21_V_per_m2": -1.37, "asymmetry": 0.98, "isotope": "93Nb", "quadrupole_coupling_size_MHz": 10.6, "highest_NQR_line_MHz": 1.63}, "C1": {"Vzz_1e21_V_per_m2": 0.19, "asymmetry": 0.2}, "C2": {"Vzz_1e21_V_per_m2": 0.23, "asymmetry": 0.16}, "As1": {"Vzz_1e21_V_per_m2": 6.01, "asymmetry": 0.26, "Vzz_axis": "along a", "isotope": "75As", "quadrupole_coupling_size_MHz": 45.2, "highest_NQR_line_MHz": 22.8}, "As2": {"Vzz_1e21_V_per_m2": 6.03, "asymmetry": 0.25, "Vzz_axis": "at 89° to its shortest bond (to Hf)", "isotope": "75As", "quadrupole_coupling_size_MHz": 45.3, "highest_NQR_line_MHz": 22.9}}}, "structure": {"cell": {"a": 10.098, "b": 5.839, "c": 12.497, "beta": 105.6}, "sites": [["Hf", "8f", 0.0493, 0.0829, 0.8987], ["Nb", "8f", 0.1144, 0.4167, 0.0935], ["Nb", "8f", 0.2189, 0.4167, 0.4066], ["C", "4c", 0.25, 0.25, 0], ["C", "8f", 0.0826, 0.2477, 0.4999], ["As", "4e", 0, 0.5746, 0.25], ["As", "8f", 0.1712, 0.0884, 0.2498]], "relaxed_in": "r²SCAN", "starting_structure": "a calculated one from the Open Quantum Materials Database"}, "ground_state": {"method": "r²SCAN", "program": "dft", "energy_above_hull_meV_per_atom": 1, "magnetic_order": "none"}, "notes_on_the_results": {"notes": ["By Löwdin's projections, As1's p orbital along the axis of Vzz holds 1.19 electrons, and the two across it 1.27 each on average; As2's p orbital along the axis of Vzz holds 1.19 electrons, and the two across it 1.27 each on average. These counts move charge from anions to cations, so they compare only between sites with like neighbours, and to about 0.03 electron. In our tests an imbalance of under 0.2 electron followed the gradient poorly.", "At Hf, Nb1, Nb2, C1 and C2, a coarser mesh of k-points may change the gradient by up to a quarter, or by 0.04 × 10²¹ V/m² where it is small.", "Where the asymmetry is near 1, Vzz's sign and axis say little."]}, "run_times": {"this_property": ["r²SCAN single point with electric field gradients, 2 runs (24 atoms): 41 s (605 k-points) and 54 s (288 k-points) on 16 vCPUs.", "r²SCAN single point (24 atoms, 288 k-points): 66 s on 16 vCPUs (Intel Xeon).", "Together these used 43 vCPU-minutes."]}}